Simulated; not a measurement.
{"material": "I4/mmm In(101) on P6₃mc CdBr₂(0001) [4H polytype]", "family": "metals on semiconductors and insulators", "design": {"substrate": "CdBr2", "film": "In", "fit": 1}, "method": "One abrupt interface between two stoichiometric slabs in vacuum, at 0 K, with the film strained to the substrate. Indices are on the axes of each space group's standard setting. Each crystal was relaxed beforehand in r²SCAN+rVV10 in VASP. The learned potential PET-MAD ranked its faces and endings, and with D3 chose the arrangement, and but for magnetic metals and some other magnets set the film's thinning and inner displacements and each slab's far face, which DFT holds as they are. r²SCAN+rVV10 in our DFT code (PAW, 480 eV, dipole correction) relaxed up to 6 Å on each side of the interface, and the same atoms of each slab alone, for up to three pairs of endings. The values are those of the pair with the highest work of separation less the cost of its two cuts, which is the potential's less what the bare slabs gain in DFT. Band edges are those of the unstrained bulk crystals in HSE06, plus any spin–orbit shift from r²SCAN in VASP, lined up by the atoms' potentials in each slab's middle, and followed to the interface along any field there.", "check_against_measurements": {"summary": "The barriers were compared with published measurements on 249 pairs, whatever face was measured and with a pair's two barriers related by its measured gap, and were 0.45 eV off for electrons and 0.53 for holes (root mean square), with the largest misses on wide gaps. Their differences between two substrates under one metal beat predicting none, though for electrons only narrowly without the gaps of over 5 eV, but those between two metals on one substrate didn't: they were 0.44 eV off against 0.38, though 70% of those measured at 0.2 eV or more had the right sign. The works were compared with those of 62 pairs, mostly from liquid drops on ceramics or glass and then raised by 28% (the median by which the solid metals' calculated surface energies exceed their liquids' measured surface tensions), and were 0.76 J/m² too high on average, most of all on nitrides, SiC and diamond, and their differences were worse than predicting none (1.04 against 0.54 J/m²). The dipole is unchecked. Where two metals' barriers were calculated to differ by 0.65 eV or more, the measured difference was typically a third of that, so a ranking of metals is the calculation's, and may not hold in real contacts. The 25 electron barriers that were calculated at 0.6 eV or less, with 1.5 eV or more for holes, were 0.5 eV too low on average. About a fifth of the library was added after this comparison: most of its magnets, ordered alloys and semimetals, every crystal of over 24 atoms, and those with Pr, Nd or a noble gas. Eleven electron barriers with those metals, seven of them Cr's, were then 0.77 eV off, or 0.43 without Cr on BN, which was 2.2 eV too low. Three more were stopped unfinished.", "properties": {"electron barrier": {"bar": "missed, with an error in a change of substrate of 0.63 eV, against a bar of 0.40 and 1.31 for predicting no change", "least_change_taken_as_resolved": "0.65 eV"}, "hole barrier": {"bar": "missed, with an error in a change of substrate of 0.80 eV, against a bar of 0.40 and 1.71 for predicting no change", "least_change_taken_as_resolved": "0.8 eV"}}, "failed": {"a barrier's change between two metals on one substrate": "an error of 0.44 eV, against a bar of 0.40 and 0.38 for predicting no change", "work of separation": "an error in a change of 1.04 J/m², against a bar of 0.45 and 0.54 for predicting no change"}}, "warnings": ["Nothing tests how far the two crystals would react in time, or whether this interface could be grown. Other faces, endings or oxygen contents can give very different values."], "caution": "Some of these results are doubtful; see the notes after them.", "substrate": {"formula": "CdBr2", "space_group": "P6_3mc", "face": "(0001)", "cells_in_the_ending": 1, "outer_planes_before_relaxing": "Br, Cd at 1.6 Å", "on_the_relaxed_bare_face": "each element's outermost atom lies at a depth of 0.0 Å for Br and 1.6 Å for Cd", "hse06_gap_eV": 3.89, "r2scan_rvv10_gap_without_spin_orbit_coupling_eV": 3.42, "spin_orbit_coupling_included": true, "bare_ionisation_energy_eV": 7.82, "bare_electron_affinity_eV": 3.94}, "film": {"formula": "In", "space_group": "I4/mmm", "face": "(101)", "cells_in_the_ending": 1, "outer_planes_before_relaxing": "In, In at 2.7 Å", "note": "The lattice lengths are the unstrained crystal's, and the bare levels the strained film's.", "bare_work_function_eV": 4.03}, "fit": "4 cells of In(101) on 3 of CdBr₂(0001), with [1-1-1] along [1-100], in 41.4 Å² and 56 atoms; the film is strained by +4.5% and +3.8% in the plane and −7.1% along its normal", "values": {"electron_barrier_eV": 0.15, "hole_barrier_eV": 3.74, "work_of_separation_J_per_m2": 0.23, "shortest_distance_across_A": 3.7, "interface_dipole_eV": -0.06}, "standard_errors": {"electron_barrier_eV": 0.2, "hole_barrier_eV": 0.2, "interface_dipole_eV": 0.2}, "definitions": {"electron_barrier_eV": "The substrate's conduction edge less the Fermi level.", "hole_barrier_eV": "The Fermi level less the substrate's valence edge.", "work_of_separation_J_per_m2": "The energy to part the interface into two relaxed slabs, with the film still strained.", "shortest_distance_across_A": "The shortest distance between an atom of the substrate and one of the film.", "interface_dipole_eV": "How far joining raises the film's levels against the substrate's, from where a common vacuum level puts them.", "standard_errors": "Rough allowances for tied endings, a field in a slab, charge in r²SCAN's bands or a semimetal's gap on the k-mesh. They aren't statistical, and leave out the method's own error."}, "search": ["the learned potential PET-MAD, with D3's dispersion, relaxed 32 placings, and has a work of separation of 0.28 J/m² for this one", "CdBr₂ ends, before relaxing and in one cell of its face, in Br, Cd at 1.6 Å", "this CdBr₂ is the 4H polytype, with four planes of anions to a repeat"], "other_endings": [], "bonding": "shortest distance across 3.70 Å (In–Br, the film's atom first); contacts within 1.17 times their covalent radii and 0.7 Å of both atoms' shortest: none", "structure": {"cell_A": [[0.0, 6.911, 0.0], [-5.985, -3.455, 0.0], [0.0, 0.0, 50.4]], "symbols": "Br Cd Br Br Cd Br Br Cd Br Br Cd Br Br Cd Br Br Cd Br Br Cd Br Br Cd Br Br Cd Br Br Cd Br Br Cd Br Br Cd Br In In In In In In In In In In In In In In In In In In In In", "substrate_atoms": 36, "positions_from_the_learned_potential_A": [[-3.99, 2.3, 7.49], [-1.99, 1.15, 9.05], [-3.99, -0.0, 10.61], [-2.0, 1.15, 13.75], [-3.99, 2.3, 15.32], [-3.99, 0.0, 16.89], [-3.99, 2.3, 20.06], [-2.0, 1.15, 21.63], [-3.99, 0.0, 23.2], [-2.0, 1.14, 26.3], [-4.0, 2.3, 27.81], [-3.99, -0.01, 29.43], [-5.98, -1.16, 7.49], [-3.99, 4.6, 9.05], [-5.98, 3.45, 10.61], [-3.99, -2.3, 13.75], [-0.0, 2.3, 15.32], [0.0, 0.0, 16.89], [-0.0, 2.3, 20.06], [-3.99, -2.3, 21.63], [0.0, 0.0, 23.2], [-4.0, -2.3, 26.31], [-0.01, 2.3, 27.82], [-5.98, 3.45, 29.42], [-1.99, 5.75, 7.49], [-5.98, 1.15, 9.05], [-2.0, 3.45, 10.61], [-5.98, 1.15, 13.75], [-2.0, 5.76, 15.32], [-2.0, 3.46, 16.89], [-2.0, 5.76, 20.06], [-5.98, 1.15, 21.63], [-2.0, 3.46, 23.2], [-0.0, 4.59, 26.3], [-2.0, 5.75, 27.82], [-2.0, 3.45, 29.42], [-2.88, 0.67, 42.91], [-0.88, 0.66, 40.31], [-1.87, 2.38, 37.84], [-2.86, 0.34, 35.3], [-4.01, -1.67, 32.78], [-2.88, 4.13, 42.91], [-0.88, 4.12, 40.31], [-1.87, -1.08, 37.84], [-2.8, 3.8, 35.34], [-4.02, 1.93, 32.76], [-5.88, -1.05, 42.91], [-3.87, -1.07, 40.31], [-4.86, 0.65, 37.84], [-5.81, -0.81, 35.32], [-1.05, 1.18, 32.77], [-5.88, 2.4, 42.91], [-3.87, 2.39, 40.31], [-4.86, -2.8, 37.84], [-5.83, 2.68, 35.34], [-0.99, 4.63, 32.78]], "relaxed_positions_A": [[-3.99, 2.3, 7.49], [-1.99, 1.15, 9.05], [-3.99, -0.0, 10.61], [-2.0, 1.15, 13.75], [-3.99, 2.3, 15.32], [-3.99, 0.0, 16.89], [-3.99, 2.3, 20.06], [-2.0, 1.15, 21.63], [-3.99, 0.0, 23.2], [-1.99, 1.14, 26.29], [-3.99, 2.29, 27.83], [-3.99, -0.01, 29.42], [-5.98, -1.16, 7.49], [-3.99, 4.6, 9.05], [-5.98, 3.45, 10.61], [-3.99, -2.3, 13.75], [0.0, 2.3, 15.32], [0.0, 0.0, 16.89], [0.0, 2.3, 20.06], [-3.99, -2.3, 21.63], [0.0, 0.0, 23.2], [-3.99, -2.31, 26.29], [-0.0, 2.29, 27.85], [-5.98, 3.43, 29.42], [-1.99, 5.75, 7.49], [-5.98, 1.15, 9.05], [-2.0, 3.45, 10.61], [-5.98, 1.15, 13.75], [-2.0, 5.76, 15.32], [-2.0, 3.46, 16.89], [-2.0, 5.76, 20.06], [-5.98, 1.15, 21.63], [-2.0, 3.46, 23.2], [-0.01, 4.59, 26.29], [-2.0, 5.74, 27.85], [-2.0, 3.44, 29.42], [-2.9, 0.62, 42.94], [-0.89, 0.6, 40.34], [-1.88, 2.32, 37.87], [-2.91, 0.4, 35.35], [-3.94, -1.42, 32.84], [-2.9, 4.07, 42.94], [-0.89, 4.06, 40.34], [-1.88, -1.13, 37.87], [-2.88, 3.86, 35.37], [-3.95, 2.1, 32.83], [-5.89, -1.11, 42.94], [-3.89, -1.13, 40.34], [-4.88, 0.59, 37.87], [-5.89, -0.83, 35.36], [-0.99, 1.03, 32.83], [-5.89, 2.34, 42.94], [-3.89, 2.33, 40.34], [-4.88, -2.86, 37.87], [-5.88, 2.64, 35.35], [-0.93, 4.49, 32.83]], "largest_force_eV_per_A": 0.035}, "notes_on_the_results": {"known_limit": "Against measurements of liquid metals on crystals with a gap, this method's works of separation did worse than predicting no change. They are those of ideal, clean faces, and can be many times the measured ones, above all on diamond, SiC and nitrides. ", "warnings": ["The Fermi level has reached r²SCAN's own conduction band, whose carriers hold it back, so the barriers are less sure. The edges are read just behind the relaxed atoms.", "The calculated cell of In differs in shape from its measured one by over 5%, so the fit and the strains may not be the real crystal's."]}, "run_times": ["structure search with the learned potential PET-MAD and D3 (56 atoms): 86 s on 16 vCPUs (AMD EPYC).", "r²SCAN+rVV10 potentials and edges of a bulk crystal in our DFT code (6 atoms): 5 s on 16 vCPUs (AMD EPYC).", "HSE06 band edges of a bulk crystal in our DFT code (6 atoms): 9 s on 16 vCPUs (AMD EPYC).", "r²SCAN+rVV10 relaxation of a slab in our DFT code, 3 runs (20 to 56 atoms): 24 to 207 s each on 16 vCPUs (Intel Xeon).", "r²SCAN+rVV10 single point of a slab in our DFT code, 3 runs (20 to 56 atoms): 33 to 125 s each on 16 vCPUs (Intel Xeon)."]}